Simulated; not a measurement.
{"formula": "NaTcF5", "space_group": "C2/c", "property": "effective masses", "method": {"name": "r²SCAN without spin–orbit coupling or phonons, as the bare bands' conductivity masses, averaged over each edge's carriers at 300 K", "program": "The DFT code and BoltzTraP2 26.3.1", "known_error": "We have no test on magnets or on bands as narrow as its holes', whose masses depend strongly on the functional, and whose real carriers often hop as small polarons."}, "notes": ["A carrier's mass is the harmonic mean over directions.", "The distance to the next band is the least at one k-point, among the states within 0.1 eV of the edge.", "The moments are held in their order, which a real crystal may have lost at 300 K. Another order, even of nearly the same energy, can halve or double a heavy mass.", "Values are capped at 50 mₑ. A heavier mass is only rough, and the interpolation's noise can make it far too light.", "Coordinates of k are in the reciprocal axes of the conventional cell.", "The remaining notes are on the crystal's structure and ground state.", "r²SCAN can choose the wrong magnetic order, or give one to a crystal that really has none."], "caution": "Some of these results are doubtful; see the notes after them.", "structure": {"cell": {"a": 9.079, "b": 6.619, "c": 7.741, "beta": 115.23}, "sites": [["Na", "4e", 0, 0.4755, 0.25], ["Tc", "4a", 0, 0, 0], ["F", "4e", 0, 0.0711, 0.25], ["F", "8f", 0.0215, 0.2858, 0.9733], ["F", "8f", 0.2308, 0.0321, 0.6218]], "relaxed_in": "r²SCAN", "starting_structure": "a calculated one from the Alexandria database"}, "values": {"electron_mass_mₑ": 1.7, "electron_masses_by_direction_mₑ": {"along c": 0.57, "along b": 36, "normal to the bc plane": "over 50"}, "electron_density_of_states_mass_mₑ": 7.4, "effective_density_of_conduction_states_at_300_K_per_cm3": 5.1e+20, "conduction_bottom_at": "Γ", "distance_to_the_next_conduction_band_of_its_spin_eV": 0.39, "hole_mass_mₑ": 22, "hole_masses_by_direction_mₑ": {"along a": 13, "along b": 17, "normal to the ab plane": "over 50"}, "hole_density_of_states_mass_mₑ": 17, "effective_density_of_valence_states_at_300_K_per_cm3": 1.8e+21, "valence_top_at": "zone-boundary point k = (1, 0, −0.5)", "distance_to_the_next_valence_band_of_its_spin_eV": 0.44}, "ground_state": {"method": "r²SCAN", "program": "dft", "energy_above_hull_meV_per_atom": 14, "magnetic_order": "antiferromagnetic"}, "notes_on_the_results": {"notes": ["Electrons, whose edge lies at Γ: 0.57 mₑ along c, 35.7 along b and 400 normal to the bc plane, with a harmonic mean of 1.69. Their density-of-states mass, with all bands and valleys, is 7.45 mₑ. At the edge's own wavevector, the next band of its spin lies 0.51 eV higher. Among the states within 0.1 eV of the edge, that vertical distance falls to about 0.39 eV.", "Holes, whose edge lies at the zone-boundary point k = (1, 0, −0.5): 12.7 mₑ along a, 17.2 along b and 3400 normal to the ab plane, with a harmonic mean of 21.8. Their density-of-states mass, with all bands and valleys, is 17.2 mₑ. At the edge's own wavevector, the next band of its spin lies 0.54 eV lower. Among the states within 0.1 eV of the edge, that vertical distance falls to about 0.44 eV.", "The gap of these bands, 1.90 eV, is well under HSE06's, 3.50, so their edges may be other states than the real ones, or have other shapes.", "The remaining notes are on the crystal's structure and ground state.", "Without a U, the gap in r²SCAN of a compound with moments on an open d shell can be several times too narrow."]}, "run_times": {"this_property": ["r²SCAN single point with band energies, 5 runs (14 atoms, 192 k-points, spin-polarised): from 20 s (bands at 320 k-points) to 55 s (bands at 266 k-points) on 16 vCPUs, summing to 3.1 min.", "BoltzTraP2, band interpolation and Boltzmann transport (14 atoms, 6 bands, 686 irreducible k-points): 21 s on 4 vCPUs (AMD EPYC).", "Together these used 50 vCPU-minutes."]}}